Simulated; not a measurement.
{"reaction": "AsH2(OSiMe3) → AsH2 + OSiMe3", "what": "Loss of OSiMe3 from (trimethylsiloxy)arsine as a radical, in the gas", "ligands": {"OSiMe3": "trimethylsiloxo"}, "about": "Each species is calculated as one uncharged molecule in vacuum, in its lowest form found, whatever its form in a real solid, liquid or vapour. Molecules are chosen to fill series, and some have never been made.", "series": ["Loss of OSiMe3 from MH2(OSiMe3) as a radical, in the gas", "Loss of X from AsH2X as a radical, in the gas", "Loss of OSiMe3 from As(OSiMe3)Z2 as a radical, in the gas"], "method": {"program": "The DFT code, in Gaussian basis sets, with all electrons and scalar relativity (X2C).", "structures": "Shapes, conformers and spins were searched with the learned potential OrbMol-v2. The lowest few of each spin were then relaxed in PBE0-D3(BJ), which also gave the harmonic vibrations. That used x2c-TZVPPall on C and H, and the energies' basis on other atoms.", "energies": "Single points on those structures, each with a search for lower electronic states, in x2c-TZVPPall (quadruple zeta from K on) with added diffuse functions, and with no counterpoise correction. Open shells are unrestricted, and so is a singlet where that lowers it. Each species has the spin that is lowest in ωB97M-V, which is the main method. ωB97M(2) is a double hybrid.", "CCSD(T)": "On restricted Hartree–Fock orbitals, in x2c-TZVPPall, plus MP2's change on going to x2c-QZVPPall with added diffuse functions. Hf to Hg instead have cc-pwCVTZ-PP and cc-pwCVQZ-PP, with core potentials. The valence is correlated, with any shells just under it, and the rest is frozen. It isn't extrapolated to a complete basis.", "thermal_terms": "An ideal gas at 1 bar, of rigid rotors with PBE0-D3(BJ)'s unscaled harmonic vibrations. The entropy of modes under about 100 cm⁻¹ is damped by Grimme's formula. Only one conformer counts, so entropies and free energies of floppy molecules are rough. All the methods share these terms, and the spin–orbit shift.", "charges_and_bond_orders": "Intrinsic charges and spin populations come from the DFT code's own form of intrinsic atomic orbitals, and bond orders are Wiberg–Mayer indices in similar orbitals.", "spin_orbit_coupling": "Only degenerate radicals' first-order lowering is counted, from their PBE0 orbitals, or for a free atom from the DFT code's built-in PBE atom."}, "check_against_measurements": "This reaction counts as unchecked, as the check had too few cases like it. On 36 measured main-group bond enthalpies (nearly all to H, halogens or alkyls, and none of them to Ga or In), ωB97M-V is off by a mean of 10 kJ/mol (3.1%), and passes the marks that were set beforehand.", "check_of_the_search": "Of 139 random reactions that were searched again, with 2.5 times the effort and other random starts, 0 of 263 species and 2 of 32 saddles came out over 4 kJ/mol lower. The largest fall in a barrier was 41 kJ/mol (13%). The reaction enthalpies moved by a mean of 0.1 kJ/mol (0.04%). That leaves out 1 whose repeat hadn't ended.", "products_less_reactants": {"enthalpy_at_298_K_kJ_per_mol": {"ωB97M-V": 331.0, "PBE0-D3(BJ)": 321.9, "r²SCAN-D4": 311.8, "ωB97M(2)": 341.5, "CCSD(T)": 336.8}, "agreement": "The 5 values agree on its sign. They span 30 kJ/mol, or 9% of ωB97M-V's.", "its_parts_kJ_per_mol": {"ωB97M-V electronic energy": 343.5, "spin–orbit shift": -0.7, "PBE0-D3(BJ) zero-point energy": -16.0, "heating to 298 K": 4.2}, "PBE0-D3(BJ)_entropy_at_298_K_J_per_mol_K": 162, "ωB97M-V_Gibbs_energy_at_1_bar_kJ_per_mol": {"298 K": 283, "500 K": 248, "700 K": 214}, "D3(BJ)_dispersion's_part_of_PBE0's_value_kJ_per_mol": 11.5}, "the_broken_bond_in_PBE0-D3(BJ)": {"ligand": "OSiMe3", "distances_Å": {"As–O": 1.78}, "bond_order": 0.83, "relaxed_force_constant_N_per_m": 360, "ligand's_intrinsic_charge_e": -0.41, "ligand's_Bader_charge_e": -0.61, "electronic_energy_to_part_the_unrelaxed_fragments_kJ_per_mol": 336, "their_relaxation_afterwards_kJ_per_mol": {"the rest": 0, "the ligand": -2}}, "ceilings_on_the_rate": {"method": "A rough ceiling, as no path was searched: the equilibrium constant, times the rate at which the two products would rejoin if every collision of hard spheres 5 Å across did so, and at most kT/h. A barrier to rejoining, a change of spin or the need to line up makes the real rate lower, perhaps by powers of ten. It's the forward rate alone, in the high-pressure limit, so a small molecule at a reactor's pressure can be far slower, and a surface far faster. The rates aren't checked against measurements, and an error of 10 kJ/mol changes one 8-fold at 300 °C. The methods share their entropies, whose error can be tenfold too, and isn't in the spread.", "200 °C": {"log10_of_the_rate_per_s": {"ωB97M-V": -18.1, "PBE0-D3(BJ)": -17.1, "r²SCAN-D4": -16.0, "ωB97M(2)": -19.3, "CCSD(T)": -18.8}, "spread_across_methods_in_powers_of_ten": 3.3, "in_ωB97M-V": {"set_by": "the products' parting", "ΔH_kJ_per_mol": 331, "log10_of_the_prefactor_of_exp(−ΔH/RT)_per_s": 18.3}}, "300 °C": {"log10_of_the_rate_per_s": {"ωB97M-V": -11.8, "PBE0-D3(BJ)": -10.9, "r²SCAN-D4": -10.0, "ωB97M(2)": -12.7, "CCSD(T)": -12.3}, "spread_across_methods_in_powers_of_ten": 2.7, "in_ωB97M-V": {"set_by": "the products' parting", "ΔH_kJ_per_mol": 330, "log10_of_the_prefactor_of_exp(−ΔH/RT)_per_s": 18.3}}, "400 °C": {"log10_of_the_rate_per_s": {"ωB97M-V": -7.3, "PBE0-D3(BJ)": -6.6, "r²SCAN-D4": -5.8, "ωB97M(2)": -8.1, "CCSD(T)": -7.7}, "spread_across_methods_in_powers_of_ten": 2.3, "in_ωB97M-V": {"set_by": "the products' parting", "ΔH_kJ_per_mol": 329, "log10_of_the_prefactor_of_exp(−ΔH/RT)_per_s": 18.2}}}, "species": [{"species": "AsH2(OSiMe3)", "name": "(trimethylsiloxy)arsine", "formula": "C3H11AsOSi", "spin": "singlet", "starts_relaxed": {"by the learned potential": 32, "by DFT, until clearly higher": 3}, "in_PBE0-D3(BJ)": {"bonds_to_the_centre": [{"ligand": "H", "count": 2, "distances_Å": {"As–H": 1.533}, "bond_order": 0.95, "relaxed_force_constant_N_per_m": 262, "ligand's_intrinsic_charge_e": -0.05}, {"ligand": "OSiMe3", "count": 1, "distances_Å": {"As–O": 1.78}, "bond_order": 0.83, "relaxed_force_constant_N_per_m": 360, "ligand's_intrinsic_charge_e": -0.41}], "angles_degrees": {"H–As–H": [90], "H–As–O": [98, 99]}, "centre's_charge_e": {"intrinsic": 0.52, "Bader": 1.2}, "dipole_moment_D": 1.06, "highest_filled_level_eV": -7.54, "orbital_gap_eV": 7.0, "zero_point_energy_kJ_per_mol": 343.5, "entropy_at_298_K_J_per_mol_K": 431, "strongest_harmonic_infrared_bands_[cm⁻¹,km/mol]": [[859, 191], [936, 457], [1274, 131], [2115, 124], [2128, 142]], "atoms_Å": "As 0.000 0.000 0.000; H 0.267 1.307 0.756; H -1.127 -0.341 0.985; C -2.211 2.994 -0.103; Si -2.404 1.535 -1.254; C -2.721 2.104 -2.999; C -3.789 0.434 -0.656; O -0.991 0.666 -1.320; H -1.371 3.625 -0.403; H -3.114 3.610 -0.116; H -2.043 2.676 0.928; H -2.803 1.251 -3.676; H -3.650 2.676 -3.062; H -1.908 2.740 -3.354; H -3.602 0.063 0.354; H -4.735 0.980 -0.637; H -3.913 -0.429 -1.315"}}, {"species": "AsH2", "name": "arsenic dihydride", "formula": "H2As", "spin": "doublet", "⟨S²⟩_in_ωB97M-V": 0.753, "starts_relaxed": {"by the learned potential": 8, "by DFT, until clearly higher": 3}, "in_PBE0-D3(BJ)": {"bonds_to_the_centre": [{"ligand": "H", "count": 2, "distances_Å": {"As–H": 1.523}, "bond_order": 1.0, "relaxed_force_constant_N_per_m": 280, "ligand's_intrinsic_charge_e": -0.01}], "angles_degrees": {"H–As–H": [91]}, "centre's_charge_e": {"intrinsic": 0.02, "Bader": 0.55}, "centre's_intrinsic_spin_population": 1.05, "dipole_moment_D": 0.19, "highest_filled_level_eV": -6.86, "orbital_gap_eV": 3.76, "zero_point_energy_kJ_per_mol": 32.2, "entropy_at_298_K_J_per_mol_K": 225, "strongest_harmonic_infrared_bands_[cm⁻¹,km/mol]": [[1001, 18], [2181, 99], [2194, 110]], "atoms_Å": "As 0.000 0.000 0.000; H -0.343 -0.314 1.450; H 1.233 -0.890 0.081"}}, {"species": "OSiMe3", "name": "trimethylsiloxyl radical", "formula": "C3H9OSi", "smiles": "C[Si](C)(C)[O]", "spin": "doublet", "⟨S²⟩_in_ωB97M-V": 0.754}], "run_times": ["search over shapes, conformers and spins, with the learned potential OrbMol-v2, 3 runs (3 to 17 atoms): 10 to 85 s each on 4 vCPUs (AMD EPYC).", "PBE0-D3(BJ) relaxations and vibrations, in the DFT code (17 atoms): 160 s on 8 vCPUs (AMD EPYC).", "single points in four functionals, with PBE0's charges and bond orders, in the DFT code (17 atoms): 89 s on 8 vCPUs (AMD EPYC).", "PBE0-D3(BJ) relaxations and vibrations, in the DFT code, 2 runs (3 to 14 atoms): 29 to 65 s each on 4 vCPUs (AMD EPYC).", "single points in four functionals, with PBE0's charges and bond orders, in the DFT code, 2 runs (3 to 14 atoms): 12 to 90 s each on 4 vCPUs (AMD EPYC).", "CCSD(T) in a triple-zeta basis, and MP2 in a quadruple-zeta one, in the DFT code, 2 runs (14 to 17 atoms): 164 to 172 s each on 16 vCPUs (AMD EPYC).", "CCSD(T) in a triple-zeta basis, and MP2 in a quadruple-zeta one, in the DFT code (3 atoms): 5 s on 4 vCPUs (AMD EPYC).", "PBE0-D3(BJ) single points of the two unrelaxed fragments, in the DFT code (14 atoms): 15 s on 4 vCPUs (AMD EPYC)."]}